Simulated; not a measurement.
{"formula": "SrLa3Ti4O12", "space_group": "P1", "property": "relaxed structure and formation energy", "method": {"name": "r²SCAN+U (U = 1.4 eV on Ti)", "program": "dft", "known_error": "On oxides and halides with a U in our tests, it missed measured formation enthalpies by 0.03 eV per atom and volumes by 1% on average. Its competing phases and elements may have used any of our builds. Put on one zero, their energies agreed within 0.13 meV per atom in nine of ten, but about one magnetic run in fifty ended in another state."}, "notes": ["The hull is built from a list of measured and predicted phases of these elements, in the same method. Most of those were relaxed by a learned potential and then loosely by DFT, which in a few left the potential's cell as it was.", "The energies of the metals with a U, and of O₂, F₂ and Cl₂, each have a shift that is fitted to measured formation enthalpies.", "A label such as La1 counts that element's sites, in the structure's order.", "The formation energy is relative to fcc Sr (ferromagnetic in r²SCAN, unlike the real metal; the moments lower that metal by about 8 meV per Sr atom), double hcp La, Ti's fitted energy and O₂'s fitted energy.", "Its gap is called direct or indirect in the zone of the magnetic cell, which is twice as large as the crystal's primitive cell and folds its bands.", "In our tests on six oxides and oxyhalides of Ti or V with one d electron, the gap in r²SCAN with a U was 0.1 to 0.7 eV too narrow in three, but about 0.8 too wide in the three whose measured gaps are only 0.1 to 0.2 eV.", "r²SCAN+U can choose the wrong magnetic order, or give one to a crystal that really has none.", "A U can give moments to a compound with one d electron that really has none, as it does the metal SrVO₃, and VO₂, whose ions really pair.", "With a U, an order of the d orbitals can distort a crystal far more than it really does."], "caution": "Some of these results are doubtful; see the notes after them.", "values": {"formation_energy_eV_per_atom": -3.551, "energy_above_hull_meV_per_atom": 0, "band_gap_eV": 0.92, "gap_is_direct": false, "least_direct_gap_eV": 1.04, "density_g_per_cm3": 5.92, "volume_Å3_per_atom": 12.45, "magnetic_order": "antiferromagnetic", "kind_of_order_is_decided_in_this_method": false, "net_moment_μB_per_formula_unit": 0.0, "dimensions_of_bonding": 3, "is_polar": true, "nearest_neighbours_Å": {"Ti–O": 1.93, "La–O": 2.42, "Sr–O": 2.5}, "neighbours": {"Sr": "9 O at 2.50 to 3.04 Å [1 more O at 3.15 Å]", "La1": "12 O (8 at 2.44 to 2.75 and 4 at 3.12 to 3.30 Å) [distorted LaO₁₂ cuboctahedron]", "La2 and La3": "9 O at 2.42 to 3.10 Å [1 more O at 3.21 to 3.23 Å]", "Ti1, Ti2 and Ti3": "6 O at 1.96 to 2.09 Å [TiO₆ octahedron, angles 86 to 94°]", "Ti4": "6 O at 1.93 to 2.00 Å [TiO₆ octahedron, angles 87 to 94°]", "O1, O2, O3 and O4": "2 Ti at 1.98 to 2.09 Å (154 to 157° apart), 2 La at 2.44 to 2.75 Å and 1 Sr at 2.73 to 2.88 Å", "O5": "2 Ti at 1.96 and 2.07 Å (155° apart), 1 La at 2.43 Å and 2 Sr at 2.65 and 3.04 Å", "O6 and O12": "2 Ti at 1.99 to 2.08 Å (155 to 157° apart) and 3 La (2 at 2.42 to 2.59 and 1 at 3.09 to 3.12 Å)", "O7 and O8": "2 Ti at 2.00 to 2.08 Å (155° apart) and 3 La at 2.46 to 2.86 Å", "O9 and O10": "2 Ti at 1.95 to 2.07 Å (159 to 162° apart), 1 Sr at 2.52 to 2.54 Å and 2 La at 2.66 to 2.81 Å", "O11": "2 Ti at 1.93 and 2.06 Å (158° apart), 1 Sr at 2.50 Å and 2 La at 2.57 and 3.10 Å"}, "shortest_distances_of_other_pairs_Å": {"La–Ti": 3.24, "Sr–Ti": 3.26, "Sr–La": 3.9, "Ti–Ti": 3.91, "La–La": 3.92}, "lowest_mixture_of_other_formulas": [{"formula": "LaTiO3", "space_group": "Pnma", "share_of_atoms": 0.625, "formation_energy_eV_per_atom": -3.576, "structure_is_from": "the Materials Project"}, {"formula": "Sr2LaTi3O9", "space_group": "P1", "share_of_atoms": 0.375, "formation_energy_eV_per_atom": -3.506, "structure_is_by_analogy": true}], "energy_above_that_mixture_meV_per_atom": -1}, "structure": {"cell": {"a": 5.608, "b": 5.622, "c": 7.898, "alpha": 90.18, "beta": 90.48, "gamma": 90.02}, "sites": [["Sr", "1a", 0, 0, 0], ["La", "1a", 0.4329, 0.5018, 0.5006], ["La", "1a", 0.5039, 0.5147, 0.0009], ["La", "1a", 0.9306, 0.0129, 0.4998], ["Ti", "1a", 0.4671, 0.0056, 0.2491], ["Ti", "1a", 0.4674, 0.006, 0.7519], ["Ti", "1a", 0.9681, 0.5077, 0.2485], ["Ti", "1a", 0.9684, 0.5078, 0.7529], ["O", "1a", 0.1733, 0.2248, 0.2917], ["O", "1a", 0.1812, 0.2342, 0.704], ["O", "1a", 0.2519, 0.7126, 0.7866], ["O", "1a", 0.2677, 0.7164, 0.216], ["O", "1a", 0.4649, 0.0842, 0.9939], ["O", "1a", 0.4749, 0.9333, 0.5054], ["O", "1a", 0.674, 0.2901, 0.2894], ["O", "1a", 0.6921, 0.2926, 0.7051], ["O", "1a", 0.751, 0.7743, 0.7833], ["O", "1a", 0.7588, 0.784, 0.2187], ["O", "1a", 0.9558, 0.4417, 0.9918], ["O", "1a", 0.9833, 0.5854, 0.5059]], "relaxed_in": "r²SCAN+U (U = 1.4 eV on Ti)", "before_relaxation": {"source": "a guess, made by putting other elements into another crystal's structure, and relaxing or resizing it with learned potentials", "space_group": "P2", "cell": {"a": 5.525, "b": 5.598, "c": 7.855, "beta": 91.04}, "sites": [["Sr", "1a", 0, 0, 0], ["La", "1b", 0, 0.005, 0.5], ["La", "1c", 0.5, 0.5051, 0], ["La", "1d", 0.5, 0.5033, 0.5], ["Ti", "2e", 0.0002, 0.5039, 0.7517], ["Ti", "2e", 0.4986, 0.0011, 0.7507], ["O", "1a", 0, 0.4548, 0], ["O", "1b", 0, 0.5618, 0.5], ["O", "1c", 0.5, 0.0602, 0], ["O", "1d", 0.5, 0.946, 0.5], ["O", "2e", 0.2302, 0.2319, 0.2842], ["O", "2e", 0.2328, 0.7699, 0.7733], ["O", "2e", 0.271, 0.2737, 0.7187], ["O", "2e", 0.2756, 0.7272, 0.2248]]}}, "notes_on_the_results": {"notes": ["DFT reaches this structure both by itself and after a learned potential has taken the relaxation's first steps. No distortion of lower symmetry was looked for, except any that an order of spins or orbitals brings, so the crystal may be unstable against one.", "As its structure relaxed, its spins took another pattern, or gathered on other atoms, than in any order that was first compared. In most such crystals with a gap, another of our runs found a state with parallel spins that lay nearly as low, or lower. So its lead over parallel spins may not measure their coupling, and the kind of order isn't decided.", "The crystal's relaxation began in space group P2 with 20 atoms in the primitive cell, and didn't keep that symmetry.", "Through its 9 O, Sr shares faces with 2 Ti, edges with 6 La and 6 Ti, and corners with 2 Sr and 6 La. Through its 12 O, La1 shares faces with 5 La and 8 Ti, an edge with 1 La, and corners with 6 Sr and 4 La. Through its 9 O, La2 shares faces with 2 La and 2 Ti, edges with 4 Sr and 6 Ti, and corners with 6 La. Through its 9 O, La3 shares faces with 3 La and 2 Ti, edges with 2 Sr, 1 La and 6 Ti, and corners with 6 La. Through their 6 O, Ti1 and Ti2 each share faces with 1 Sr and 3 La, edges with 1 Sr and 3 La, and corners with 6 Ti (Ti–O–Ti 154 to 162°). Through their 6 O, Ti3 and Ti4 each share faces with 3 La, edges with 2 Sr and 3 La, and corners with 6 Ti (Ti–O–Ti 154 to 162°).", "Another structure of this formula, one built by analogy with a form of SrLa₃Mn₄O₁₂, in space group P2, lies 12 meV per atom above the crystal.", "Against the structure on which the magnetic orders were first compared, the lowest one's relaxation shifts atoms by up to 0.29 Å.", "Occupations of the d shells' natural orbitals, out of 1 for each spin, with U = 1.4 eV on Ti: Ti3, majority 0.88, 0.25, 0.20, 0.13, 0.12 and minority 0.23, 0.20, 0.14, 0.11, 0.08; Ti4, majority 0.29, 0.28, 0.22, 0.19, 0.16 and minority 0.28 × 2, 0.22, 0.17, 0.15; Ti1, majority 0.91, 0.25, 0.21, 0.15, 0.12 and minority 0.22, 0.20, 0.11, 0.10, 0.08; Ti2, majority 0.89, 0.25, 0.20, 0.16, 0.13 and minority 0.23, 0.20, 0.11 × 2, 0.08.", "The electrons with a U may settle in several states, and this is the lowest that a search found in this cell. The orbitals with a U have less symmetry than the starting structure, and the atoms were free to follow."]}, "run_times": {"relaxation_and_ground_state": ["The learned potential PET-MAD, first guess at the structure, which DFT may not use (20 atoms): 15 s on 4 vCPUs (AMD EPYC).", "r²SCAN+U single point, 5 runs (20 atoms): from 19 s (72 k-points, light settings) to 57 s (36 k-points, spin-polarised) on 4 vCPUs (AMD EPYC), summing to 3.6 min.", "r²SCAN+U single point, 98 runs: from 12 s (20 atoms, 72 k-points, light settings) to 3.8 min (80 atoms, 45 k-points, spin-polarised) on 16 vCPUs, summing to 74 min.", "r²SCAN+U search for the lowest filling of the orbitals, 3 runs (20 atoms, 12 k-points, spin-polarised, light settings): 2.3 to 3.8 min each on 4 vCPUs (AMD EPYC), summing to 9.7 min.", "r²SCAN+U search for the lowest filling of the orbitals (40 atoms, 8 k-points, spin-polarised, light settings): 31 s on 16 vCPUs (AMD EPYC).", "r²SCAN+U relaxation, 17 runs: from 28 s (20 atoms, 72 k-points, 7 steps) to 24 min (40 atoms, 96 k-points, spin-polarised, 18 steps) on 16 vCPUs (AMD EPYC), summing to 73 min.", "r²SCAN+U single point, 10 runs (spin-polarised, light settings): from 49 s (20 atoms, 72 k-points) to 4.2 min (40 atoms, 36 k-points) on 16 vCPUs, summing to 23 min.", "r²SCAN+U single point with band energies, 2 runs (40 atoms, 96 k-points, spin-polarised): 4.0 min (bands at 95 k-points) and 5.2 min (bands at 174 k-points) on 16 vCPUs (AMD EPYC).", "Together these used 49 vCPU-hours."]}}